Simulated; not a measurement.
{"formula": "Tl2AgRhF6", "space_group": "Fm-3m", "property": "effective masses", "method": {"name": "r²SCAN without spin–orbit coupling or phonons, as the bare bands' conductivity masses, averaged over each edge's carriers at 300 K", "program": "The DFT code and BoltzTraP2 26.3.1"}, "notes": ["The distance to the next band is the least at one k-point, among the states within 0.1 eV of the edge.", "Spin–orbit coupling on its heavy atoms can change the masses markedly.", "The remaining notes are on the crystal's structure and ground state.", "r²SCAN puts Cu's and Ag's filled d levels too high, so such a compound's gap is typically 1 to 2 eV too narrow, and can close.", "With spin–orbit coupling a gap in r²SCAN is usually too narrow, so it needn't be nearer the real one than the gap without."], "caution": "Some of these results are doubtful; see the notes after them.", "values": {"electron_mass_mₑ": 0.62, "electron_density_of_states_mass_mₑ": 1.3, "effective_density_of_conduction_states_at_300_K_per_cm3": 3.7e+19, "conduction_bottom_at": "X", "distance_to_the_next_conduction_band_eV": 1.37, "hole_mass_mₑ": 9.2, "hole_density_of_states_mass_mₑ": 13, "effective_density_of_valence_states_at_300_K_per_cm3": 1.2e+21, "valence_top_at": "X", "distance_to_the_next_valence_band_eV": 0.0}, "structure": {"cell": {"a": 8.672}, "sites": [["Tl", "8c", 0.25, 0.25, 0.25], ["Ag", "4a", 0, 0, 0], ["Rh", "4b", 0.5, 0.5, 0.5], ["F", "24e", 0.2704, 0, 0]], "relaxed_in": "r²SCAN", "starting_structure": "a calculated one from the Alexandria database"}, "ground_state": {"method": "r²SCAN", "program": "dft", "energy_above_hull_meV_per_atom": 0, "magnetic_order": "none"}, "notes_on_the_results": {"notes": ["The gap of these bands, 1.62 eV, is well under HSE06's with spin–orbit coupling, 3.16, but HSE06 can overstate the gaps of such compounds, so either may be the nearer."], "on_the_method": {"known_error": "We have no test on bands as narrow as its holes', whose masses depend strongly on the functional, and whose real carriers often hop as small polarons."}}, "run_times": {"this_property": ["r²SCAN single point with band energies, 4 runs (10 atoms, 4×4×4 k-mesh): from 7 s (bands at 3 k-points) to 15 s (bands at 71 k-points) on 4 vCPUs (Intel Xeon), summing to 44 s.", "r²SCAN single point with band energies, 2 runs (10 atoms, 4×4×4 k-mesh, bands at 320 k-points): 5 to 14 s each on 16 vCPUs.", "BoltzTraP2, band interpolation and Boltzmann transport (10 atoms, 4 bands, 125 irreducible k-points): 5 s on 4 vCPUs (AMD EPYC).", "Together these used 8.3 vCPU-minutes."]}}